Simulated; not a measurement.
{"formula": "Ba5SrO6", "space_group": "C2/m", "property": "point defect", "of": {"defect": "N on O's site", "site": ["O", "4i", 0.2611, 0, 0.7452]}, "method": {"name": "HSE06 supercell at one k-point, with the atoms held where r²SCAN left them after a search in PBEsol, and corrected for its size, with a higher spin's energy counted from its closed shell's by a second code", "program": "VASP 6.6.1, with our DFT code for the band gap and the permittivities, our DFT code for the energy of a higher spin against its closed shell, and pydefect 0.10.1 for the correction", "known_error": "Only two deep acceptors' levels were checked, which were 0.06 and 0.13 eV deeper than measured. None of those checks against measurement had a state whose energy was counted from its closed shell's by a second code, as one is here."}, "notes": ["The remaining notes are on the crystal's structure and ground state.", "The gap in r²SCAN is typically 20 to 30% too narrow, by our tests."], "caution": "Some of these results are doubtful; see the notes after them.", "values": {"host_band_gap_eV": 3.48, "stable_charges": null, "transition_levels": [{"charges": "+3/0", "above_valence_band_eV": null, "below_conduction_band_eV": null}, {"charges": "0/-1", "above_valence_band_eV": 2.21, "below_conduction_band_eV": 1.27}]}, "structure": {"cell": {"a": 6.717, "b": 11.636, "c": 6.706, "beta": 109.49}, "sites": [["Ba", "2a", 0, 0, 0], ["Ba", "4g", 0, 0.3355, 0], ["Ba", "4h", 0, 0.1672, 0.5], ["Sr", "2d", 0, 0.5, 0.5], ["O", "4i", 0.2611, 0, 0.7452], ["O", "8j", 0.2415, 0.3398, 0.7439]], "relaxed_in": "r²SCAN", "starting_structure": "a calculated one from the Alexandria database"}, "ground_state": {"method": "r²SCAN", "program": "our DFT code", "energy_above_hull_meV_per_atom": 13, "magnetic_order": "none"}, "notes_on_the_results": {"notes": ["Charges from +3 to −1 were calculated, in a supercell of 48 atoms whose images lie 10.3 Å apart. There, at one mean-value k-point, away from Γ, VASP relaxed 22 defect structures with PBEsol, and then, with r²SCAN, the best at each charge that the defect held. A relaxation stops, often at its first step in the second functional, once it is predicted to gain under 4 meV more in the first or 8 meV in the second, and that gain is counted. One that runs out of steps may have up to 50 meV left. The size correction (after Kumagai and Oba) uses a static permittivity of 47 to 50 by axis. Of two sites it is on the one that is lowest at a charge of −1, by 0.04 eV in PBEsol. Its other charges were started only there, and on another site its levels may differ.", "VASP then ran HSE06 on five of the defect's structures and on the perfect cell, with the atoms held. Those are the states that were stable in r²SCAN or might become so, and the hybrid hasn't tested any other charge. The valence-band top is the perfect cell's highest level, moved by r²SCAN's step from its k-point to the true top, and the gap of 3.5 eV is HSE06's by our DFT code.", "The study in r²SCAN has these doubts. The closed shell at a charge of +1 came out unstable beside a stable open one, from whose structure it wasn't started. So a lower form or spin of it may have been missed, and its energy and levels aren't settled. The hybrid ran only on its structures, so a level beside a charge of +1 isn't settled here either.", "The level (0/−1) lies 2.21 eV above the valence-band top and 1.27 eV below the conduction-band bottom.", "At a charge of −1, it has 1 Sr at 2.67 Å and 5 Ba at 2.68 to 2.75 Å, where O had 1 Sr at 2.65 Å and 5 Ba at 2.71 to 2.83 Å. At a charge of 0, with one unpaired electron and 82% of the atoms' spin on one N, it has 5 Ba at 2.69 to 2.92 Å and 1 Sr at 2.74 Å, where O had 1 Sr at 2.65 Å and 5 Ba at 2.71 to 2.83 Å. At a charge of +3, with two unpaired electrons and 85% of the atoms' spin on one N and one O, it has 1 O at 1.27 Å and 4 Ba at 2.87 to 2.96 Å, where O had 1 Sr at 2.65 Å and 5 Ba at 2.71 to 2.83 Å (of which 1 Ba is now 3.14 Å away and 1 Sr is now 3.04 Å away), and one O atom has moved 2.5 Å towards the defect's site.", "Where a closed shell's last filled and first empty orbitals lay close in energy and were at least partly localised, our DFT code relaxed it in r²SCAN both without spin and as a triplet. For the charge of +3, where they lay 0.18 eV apart, the triplet was then relaxed in VASP too, and there it lies 0.87 eV lower than the closed shell, and so takes its place. Our DFT code then ran HSE06 on both spins, each held at its own structure in r²SCAN. The higher spin's energy is VASP's for the closed shell plus our DFT code's difference, and its atoms' spins are our DFT code's, by Hirshfeld's partition. In HSE06 the triplet at +3 is 1.07 eV lower than the closed shell, and takes its place. No state with opposed spins and no net moment was sought.", "At a charge of +3, HSE06 leaves a force of 1.2 eV/Å, net of any in the perfect cell, on an atom, so that state might gain up to some tenths of an eV by relaxing.", "No charge more positive than +3 was calculated, though it may reach one, so a level may be missing. Each charge's spin was chosen at a k-point that splits degenerate levels, and in PBEsol unless another came close there or a triplet was run as above, so a higher one may be the true one. Only the nearest neighbours are listed, so longer bonds may be left out.", "HSE06 often makes so wide a gap too narrow, by a few tenths of an eV or, in the widest, by over 2 eV, so levels may lie further from one edge or both than is given, and one just inside the true gap may be missed.", "With two or more holes, this defect may have a lower structure than the search found, since the atoms around it can then bond or move in more ways than were tried. So the values that this is likeliest to change aren't given, and the others are for the structures that were found."]}, "run_times": {"this_property": ["Our DFT code, r²SCAN single point (12 atoms, 36 k-points): 8 s on 4 vCPUs (Intel Xeon 6975P-C).", "Our DFT code, HSE06 single point with band energies (12 atoms, 36 k-points, bands at 1 k-point): 40 s on 16 vCPUs (AMD EPYC).", "Our DFT code, r²SCAN single point with band energies (12 atoms, 100 k-points, bands at 4 k-points): 15 s on 4 vCPUs (Intel Xeon Platinum 8124M).", "Our DFT code, r²SCAN DFPT Γ-point phonons, permittivity and Born charges with their ground state (12 atoms, 4×4×4 k-mesh, further k-points of its own for the field's response): 95 s on 4 vCPUs (Intel Xeon 6975P-C).", "pydefect, finite-size charge corrections, 30 runs: 1 to 3 s each on 4 vCPUs, summing to 61 s.", "Our DFT code, r²SCAN relaxation of a supercell's atoms, to compare its spins, 2 runs (48 atoms, 1 k-point): 2.3 min (4 steps) and 8.0 min (spin-polarised, 9 steps) on 4 vCPUs (Intel Xeon).", "Our DFT code, HSE06 single point of a supercell, to compare its spins, 2 runs (48 atoms, 1 k-point): 3.3 min (spin-polarised) and 6.2 min on 4 vCPUs (Intel Xeon).", "Its runs, timed or not, include those on the perfect crystal, and the semilocal search for the defect's structures."]}}